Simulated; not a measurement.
{"step": "CF2* → CF* + F*", "face": "W(110)", "about": "Part of a network of reactions for the thermal atomic layer deposition of W on itself. The slab was cut from the crystal at rev-vdW-DF2's lattice (a = 3.172 Å), and is 6.7 Å thick, with its lowest 50% of atoms held. In rev-vdW-DF2's tests of this slab with Cl, CO and an adatom, a finer k-mesh than the energies' moved an energy of adsorption by up to 0.04 eV (2.1%), a wider cell (where the site was the same) by 0.010 eV (0.5%), and more held layers by 0.02 eV (0.8%), where the percentages are of those energies' mean size.", "method": "Plane-wave PAW DFT in our DFT code. rev-vdW-DF2 made the structures and vibrations, from starts that learned potentials proposed, and r²SCAN+rVV10, optB88-vdW and RPBE are single points on those structures. optB88-vdW is close kin to rev-vdW-DF2, so their agreement shows little, and RPBE has no dispersion, so it binds large fragments too weakly. A star marks what is adsorbed. Each fragment is alone in its cell on a clean face, where a film that grows is crowded and rough. Energies are electronic, with no zero-point energy unless they say so. The slab is W64, with its lowest 32 atoms held, in a cell of 1.14 nm² by 22.5 Å, with a dipole correction. Its k-mesh is 3×3 for structures and 3×3 for energies, which are extrapolated from a Gaussian smearing of 0.2 eV. Each energy had a search for lower electronic states. rev-vdW-DF2's also tested for a magnet, and the other methods have spin only where it found one. Wavenumbers are with the slab held still, so by the reduced mass the stretch of a bond to one of its atoms is too low, by up to about half where that atom is much the lighter. Reactants and products are each at their lowest found, and apart, from runs that aren't among those timed here. Atoms count as bonded within 1.22 times the sum of their covalent radii plus 0.1 Å, and hollows of different stacking aren't told apart.", "search": "The learned potential PET-MAD began 18 scans and 40 guesses with the bonds half made, and refined the lowest, which it also tried at 24 other places. Another learned potential climbed from 32 copies of the lowest tops. DFT tried 2 of the lowest paths, and a lower one may exist. Moves between sites and conformers are taken to be faster than the step. One calculator jumped between all these structures, which is the likely cause of any warning on its trajectory's energy.", "known_errors": ["Against 15 barriers of small molecules on Ru, Rh, Ir and NiAl, derived from measurements (three are those of functionals that match molecular beams, one of them RPBE), the mean absolute error was 0.41 eV (46% of the mean size) in rev-vdW-DF2, 0.50 (55%) in r²SCAN+rVV10, 0.35 (39%) in optB88-vdW and 0.16 (18%) in RPBE. On average rev-vdW-DF2 put the 7 from the gas 0.56 eV (77%) too low, the 5 splittings on the surface 0.29 eV (31%) too low and the 3 recombinations 0.28 eV (22%) too high. In rev-vdW-DF2, 29 differences between them of over 0.2 eV (0.87 on average) were 58% off, and 86% had the right sign. So rev-vdW-DF2 missed our pass mark (0.2 eV and 25%, with differences under 50% off and 85% right in sign). RPBE met it. Trends between faces are barely tested. No measured case had a halogen, a precursor or a large ligand, or was on Mo or a silicide.", "A random 162 steps were searched again on PET-MAD alone, about three times as hard and from another seed. In rev-vdW-DF2 its top was over 0.1 eV lower (about 14% of a typical barrier) in 24, and that much higher in 11. Only 10 of the lower ones were converged saddles that lead to the products, and those were at most 0.5 eV lower.", "As a test of the program alone, VASP made r²SCAN+rVV10 single points on the same structures for 1099 steps of smaller fragments without spin. Its barriers differed from our DFT code's by a mean 0.004 eV (0.6% of their mean size), and by at most 0.03."], "outcome": "On the lowest proposed path DFT found no saddle, and its start relaxed straight to the products. The top is no stationary point: DFT relaxed it with its reacting coordinates held where PET-MAD's path was highest, and with springs on any other bond within the adsorbate that was about to part.", "top_above_the_reactants_eV": {"rev-vdW-DF2": -0.02, "r²SCAN+rVV10": 0.11, "optB88-vdW": -0.05, "RPBE": -0.11, "range": "0.22 eV, of values near zero (0.16 eV without RPBE)"}, "reaction_energy_eV": {"rev-vdW-DF2": -2.46, "r²SCAN+rVV10": -2.58, "optB88-vdW": -2.48, "RPBE": -2.46, "range": "0.12 eV, 5% of their mean size (0.12 eV without RPBE)", "signs": "agree"}, "rates": {"about": "By transition-state theory, at kT/h over the highest in free energy of the top and the two sides, with no tunnelling, diffusion or count of equivalent paths. Where two fragments meet, a constant is per site, and is to be multiplied by both coverages. The adsorbate's atoms vibrate harmonically on a rigid slab, with imaginary modes and those under 50 cm⁻¹ raised to that, which understates the entropy of what is loosely bound.", "°C": [200, 300, 400], "forward": {"rev-vdW-DF2_zero_point_change_to_the_top_eV": 0.01, "rev-vdW-DF2_prefactor_over_the_top_at_300_°C_per_s": "2.6e+12", "log10_rate_constant_per_s": {"rev-vdW-DF2": [12.5, 12.5, 12.5], "r²SCAN+rVV10": [11.2, 11.4, 11.6], "optB88-vdW": [12.9, 12.8, 12.8], "RPBE": [13.0, 13.1, 13.1], "range": [1.8, 1.7, 1.5], "range_without_RPBE": [1.7, 1.4, 1.2]}}, "backward": {"rev-vdW-DF2_zero_point_change_to_the_top_eV": 0.01, "rev-vdW-DF2_prefactor_over_the_top_at_300_°C_per_s": "6.8e+12", "log10_rate_constant_per_s": {"rev-vdW-DF2": [-13.2, -8.7, -5.5], "r²SCAN+rVV10": [-15.9, -10.8, -7.3], "optB88-vdW": [-13.1, -8.5, -5.4], "RPBE": [-12.8, -8.1, -4.8], "range": [3.1, 2.7, 2.5], "range_without_RPBE": [2.8, 2.3, 1.9]}}}, "in_rev-vdW-DF2": {"apart": {"CF2*": "F to 1 W (×2); C to 3 W", "CF*": "C to 4 W", "F*": "F to 2 W"}, "along_the_path": {"top": {"eV_against_the_top_on_the_structures_mesh": 0.0, "parting_C2–F3_Å": 1.36, "bonded": "C to 2 W"}, "after": {"eV_against_the_top_on_the_structures_mesh": -2.36, "parting_C2–F3_Å": 4.01, "bonded": "C to 4 W; F to 1 W"}}, "at_the_top": {"bonds_to_the_slab_Å": {"C2–W(s)": [2.12, 2.31]}, "own_bonds_Å": {"F1–C2": 1.39, "C2–F3": 1.36}, "bader_charge_e": -0.77, "bader_charges_e": {"F1": -0.63, "C2": 0.53, "F3": -0.67}, "work_function_eV": {"clean": 5.02, "with_it": 5.29}, "d_band_centre_of_the_bonded_atoms_when_clean_eV": 0.0, "largest_move_of_a_slab_atom_Å": 0.09, "wavenumbers_cm-1": "54i 74 92 162 224 275 570 894 1008", "structure_Å": "F1 0.00 0.00 2.70; C2 1.05 0.10 1.79; F3 2.09 0.52 2.55; W(s) 0.37 1.44 0.04; W(s) 1.29 -1.14 0.08"}}, "notes": ["In optB88-vdW, RPBE the top lies below the reactants or the products, so the barrier is only the rise to the higher of those."], "run_times": ["a search for a fragment's poses with the learned potential PET-MAD (67 atoms): 597 s on 16 vCPUs (Intel Xeon).", "a search for a step's saddles with the learned potential PET-MAD (67 atoms): 1,038 s on 16 vCPUs (AMD EPYC).", "rev-vdW-DF2 search for a saddle and its ends in our DFT code, with the learned potential PET-MAD choosing the steps, 2 runs (67 atoms): 1,567 to 4,600 s each on 16 vCPUs (AMD EPYC, Intel Xeon).", "rev-vdW-DF2 relaxation of a slab in our DFT code (64 atoms): 78 s on 16 vCPUs (Intel Xeon).", "rev-vdW-DF2 single point on a slab in our DFT code, with a search for lower electronic states, 3 runs (64 to 67 atoms): 35 to 337 s each on 16 vCPUs (AMD EPYC).", "r²SCAN+rVV10 single point on a slab in our DFT code, with a search for lower electronic states, 2 runs (64 to 67 atoms): 161 to 196 s each on 16 vCPUs (AMD EPYC, Intel Xeon).", "optB88-vdW single point on a slab in our DFT code, with a search for lower electronic states, 2 runs (64 to 67 atoms): 53 to 75 s each on 16 vCPUs (AMD EPYC).", "RPBE single point on a slab in our DFT code, with a search for lower electronic states, 2 runs (64 to 67 atoms): 36 to 48 s each on 16 vCPUs (AMD EPYC).", "searches for saddles and their ends with a learned potential, and not DFT (67 atoms): 31 s on one shared H100.", "rev-vdW-DF2 force constants of an adsorbate by finite differences in our DFT code (67 atoms): 926 s on 16 vCPUs (AMD EPYC)."]}